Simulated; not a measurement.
{"formula": "TiCrAs", "space_group": "Pnma", "property": "Bader charges", "method": {"name": "r²SCAN, with Bader's analysis of the density", "program": "our DFT code", "known_error": "In our tests on over 100 crystals, our DFT code's and VASP's mean charges of an element differed by 0.01 e in the median, and by about 0.3 e at most, in perchlorates, where our DFT code's match a calculation with all the electrons."}, "notes": ["A Bader charge is not an oxidation state: in a salt it's usually smaller, and in an alloy it also counts how the atoms share the space.", "Our own script averages the atoms' charges, and gives any maximum of the density on a bond between two like atoms of a non-metal or metalloid to those atoms.", "Electrons between the atoms, as in an electride, count as an atom's unless the density has a maximum there.", "The remaining notes are on the crystal's structure and ground state.", "r²SCAN puts the magnetic metals Cr, Fe and Co too low in energy beside many of their compounds, so one that has been made can seem unstable, most of all where that element is among its competing phases.", "r²SCAN can give a metal moments that are too large, or that the real one lacks, and can choose the wrong order.", "r²SCAN's large moments on Cr made several metals' volumes over 5% too large in our tests."], "structure": {"cell": {"a": 6.323, "b": 3.71, "c": 7.647}, "sites": [["Ti", "4c", 0.0375, 0.25, 0.1742], ["Cr", "4c", 0.1346, 0.25, 0.5548], ["As", "4c", 0.251, 0.25, 0.8628]], "relaxed_in": "r²SCAN", "starting_structure": "a calculated one from the Open Quantum Materials Database"}, "values": {"mean_charges_e": {"Ti": 1.26, "Cr": 0.41, "As": -1.67}, "mean_basin_volumes_Å3": {"Ti": 11.2, "Cr": 12.5, "As": 21.1}}, "ground_state": {"method": "r²SCAN", "program": "our DFT code", "energy_above_hull_meV_per_atom": 48, "magnetic_order": "antiferromagnetic"}, "run_times": {"this_property": ["Our DFT code, r²SCAN single point with Bader charges (12 atoms, 480 k-points, spin-polarised): 3.0 min on 16 vCPUs (Intel Xeon)."]}}